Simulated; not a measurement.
{"formula": "Ag3CuS2", "space_group": "I4_1/amd", "property": "relaxed structure and ground state", "method": {"name": "vdW-DF-cx", "program": "VASP 6.6.1", "in_general": "The crystal is relaxed with density functional theory in VASP, a plane-wave PAW code, using vdW-DF-cx, a nonlocal van der Waals functional, with spin. DFT starts from a learned potential's guess (PET-MAD or PET-OMat) where that lies near the starting structure, and from the starting structure too where the guess goes far. A few collinear magnetic orders are tried wherever a moment survives, and the relaxation keeps the starting symmetry unless such an order lowers it. All this is at 0 K, for perfectly ordered crystals, without zero-point energy, spin–orbit coupling or a Hubbard U. VASP gives the energies, forces and stresses, and our own optimiser moves the atoms and the cell, with the stress corrected for the finite cutoff."}, "structure": {"origin_choice": 2, "cell": {"a": 8.135, "c": 12.536}, "sites": [["Ag", "8c", 0, 0, 0], ["Ag", "16g", 0.3156, 0.5656, 0.875], ["Cu", "8e", 0, 0.25, 0.2261], ["S", "16h", 0, -0.0168, 0.2162]], "relaxed_in": "vdW-DF-cx", "starting_structure": "a measured one from the Crystallography Open Database", "before_relaxation": {"space_group": "I4_1/amd", "origin_choice": 2, "cell": {"a": 8.671, "c": 11.757}, "sites": [["Ag", "8c", 0, 0, 0], ["Ag", "16g", 0.3119, 0.5619, 0.875], ["Cu", "8e", 0, 0.25, 0.2153], ["S", "16h", 0, 0.001, 0.2125]]}}, "values": {"volume_Å3_per_atom": 17.29, "density_g_per_cm3": 7.23, "formation_energy_eV_per_atom": -0.056, "band_gap_eV": 0.0, "magnetic_order": "none"}, "measured": ["Measured at an unlisted temperature: a = 8.671 Å and c = 11.757 Å (Baker et al., Australian Journal of Chemistry, 1992; COD 9012598). The relaxed volume is 6.2% smaller. In the measured cell, the relaxed fractional coordinates put every atom within 0.16 Å of its measured place."], "notes_on_the_results": {"notes": ["Relaxed Ag₃CuS₂: space group I4_1/amd, 24 atoms in the primitive cell, 17.29 Å³ per atom, 7.23 g/cm³", "Neighbours: Ag1 has 6 S (2 at 2.71 and 4 at 2.81 Å) and 4 Ag at 3.05 Å [AgS₆ octahedron, angles 79 to 101°]. Ag2 has 4 S (2 at 2.58 and 2 at 2.89 Å), 4 Cu (2 at 2.83 and 2 at 3.23 Å) and 6 Ag (2 at 3.00, 2 at 3.05 and 2 at 3.31 Å). Cu has 2 S at 2.17 Å (173° apart) and 8 Ag (4 at 2.83 and 4 at 3.23 Å). S has 1 Cu at 2.17 Å and 7 Ag at 2.58 to 2.89 Å. The shortest Cu–Cu distance is 3.73 Å.", "Formation energy: −0.056 eV per atom, from fcc Ag (space group Fm-3m), fcc Cu (space group Fm-3m) and orthorhombic S₈ (space group Fddd).", "Magnetism: no moments. No lower state came from starting with parallel spins.", "Band gap (vdW-DF-cx): none, as the valence and conduction bands overlap, by at least 0.07 eV. The density of states at the Fermi level, averaged over about 0.1 eV, is under 0.02 per eV per atom."]}, "run_times": {"this_calculation": ["VASP, vdW-DF-cx single point, 4 runs (24 atoms): from 2.2 min (75 k-points, light settings) to 8.1 min (75 k-points, spin-polarised, light settings) on 32 vCPUs, summing to 19 min.", "The learned potential PET-OMat, finite-difference Hessian to precondition DFT's relaxation, 2 runs (24 atoms): 12 to 14 s each on 4 vCPUs (AMD EPYC).", "VASP, vdW-DF-cx relaxation, 2 runs (24 atoms): 9.4 min (75 k-points, 3 steps) and 17 min (3×3×3 k-mesh, 8 steps) on 32 vCPUs (AMD EPYC).", "VASP, vdW-DF-cx single point with band energies (24 atoms, 5×5×5 k-mesh, bands at 180 k-points): 18 min on 32 vCPUs (AMD EPYC).", "Together these used 33 vCPU-hours."]}}